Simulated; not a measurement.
{"title": "On fluorinated α-Al₂O₃(0001), with 10.2 F per nm², one Al atom takes 2 PMe₃", "sort": "ligand addition", "process": "A model of a step in thermal atomic layer etching. Materials and reagents are varied systematically, so this pair needn't be a known or workable etch.", "surface": "fluorinated α-Al₂O₃(0001), with 10.2 F per nm². The reacting atom is one of the top Al atoms, chosen for its bonds to F. As prepared it has 2 O and 2 F as neighbours, of which 1 F is terminal. But the starting surface here is a rebuilt form that a search found, 0.97 eV below the prepared one in r²SCAN+rVV10, in which the Al atom has moved 5.5 Å and has 3 F and 3 O as neighbours.", "notation": "Each energy is that of its equation's right side less the left, so it's negative where energy is released. What isn't in square brackets is a gas. PMe₃ is trimethylphosphine.", "series": [{"series": "On fluorides and fluorinated surfaces, a metal atom takes 2 PMe₃", "what_changes": "the surface", "here": "fluorinated α-Al₂O₃(0001), with 10.2 F per nm²"}, {"series": "On surfaces of Al₂O₃ that end in a halide, a metal atom takes 2 PMe₃", "what_changes": "the face or the site", "here": "fluorinated α-Al₂O₃(0001), with 10.2 F per nm²"}, {"series": "On fluorinated α-Al₂O₃(0001), with 10.2 F per nm², one Al atom takes 2 of a neutral base", "what_changes": "the ligand", "here": "PMe₃"}, {"series": "On fluorinated α-Al₂O₃(0001), with 10.2 F per nm², one Al atom takes one PMe₃ after another", "what_changes": "their number", "here": 2}], "method": {"slab": "The slab was cut from the bulk crystal, with 4 Al–O₃–Al layers, of which the lowest is held. Some of the top layer's O were each exchanged for two F, at places that were sought with the learned potential PET-MAD and ranked in r²SCAN+rVV10. Its back has the same ending, which is held too. For this record DFT relaxed all but the 42 held atoms of the slab's 154 (Al₅₆O₇₀F₂₈), in a periodic cell of 12.58 by 12.58 Å at 120° (1.37 nm²) that is 30 Å high.", "dft": "Plane-wave PAW DFT in our DFT code, with a cutoff of 570 eV (around which the plane waves fade out), the Γ point alone, Gaussian smearing of 0.02 eV and a dipole correction. Each gas is one molecule in a box, at the same cutoff. Structures were converged on r²SCAN+rVV10's own forces, to 0.03 eV/Å unless a doubt says otherwise, by our optimiser, in which a learned potential only chooses the next point. Each energy is then a single point with a search for lower electronic states, magnetic ones included. The values in HSE06-D3(BJ), rev-vdW-DF2, RPBE and ωB97M-V are such single points on r²SCAN+rVV10's structures, and not those methods' own minima or saddles. RPBE has no dispersion term, so can put a state that dispersion binds, as it does a large adsorbed molecule, far too high.", "search": "Each changed surface was searched with the potential PET-MAD-S 1.6, learned from r²SCAN without spin, with D3(BJ) added, in 432 to 672 relaxations from random starts, short hot dynamics, ligands placed anew and hops of anions. Only forms in which every ligand is whole and bonded to the reacting atom, and no other metal atom has moved by over 1.6 Å, were counted. Those counts include a deeper search, from new starts and with more moves of anions, for the starting surface, the surface with 1 PMe₃ on its Al atom, the surface with 2 PMe₃ on its Al atom and the surface without its Al atom and 3 F. The prepared surface stays the start unless DFT puts another form over 0.1 eV lower. A further search began from a form of the state before that DFT had relaxed. The vacancy was also searched without the limit on moves, which found nothing over 0.1 eV below the given form. More starts were then made from these states' forms and their relatives' (with other ligands, or more or fewer, on this slab or a like one), and most were first relaxed and ranked with a second learned potential. Such a start led DFT to the given form of [the starting surface] and [the surface without its Al atom and 3 F]. This record's counts and times leave out that ranking, and the starts that weren't kept. Molecules' shapes and spins were searched with the learned potential OrbMol-v2. DFT relaxed the lowest one or few of each, and its own lowest is given. A lower form may exist."}, "known_errors": ["This sort of step hasn't been checked against measurements on surfaces.", "A search with twice the effort and another seed led DFT to a form of one of the changed surfaces over 0.1 eV lower in 11 of 46 repeated cases (by up to 1.33 eV). Those repeats were made without any deeper search. On halides, slabs with 1.5 to 2.1 times the atoms changed 12 cases' energies by 0.076 eV on average (2.1% of their mean size), and by at most 0.22. VASP, on the same structures and where it found the same total moments, changed 26 cases' energies by 0.035 eV on average (1.3% of their mean size), and by at most 0.18. A finer k-mesh changed 24 cases' energies by 0.007 eV on average (0.2% of their mean size), and by at most 0.08.", "With two or more ligands on the atom, one search alone can miss a far lower form. ", "Molecules and crystals passed our check of the changes between like cases, against measured or tabulated enthalpies, which include the vibrations that these energies lack. r²SCAN+rVV10's mean errors, with their shares of the enthalpies' mean size, were 0.17 eV (5%) for 19 sublimations of halides, 0.10 eV (9%) for 13 gaseous dimers and adducts, 0.31 eV (33%) for 9 gas reactions that each exchange two to four F for Cl (half of it from InF₃ alone) and 0.33 eV (35%) for 4 reactions that form gaseous acetylacetonates. In the first two groups its values mostly lie above the enthalpies. On r²SCAN+rVV10's structures the four shares were 4, 8, 50 and 52% in HSE06-D3(BJ); 11, 10, 39 and 46% in rev-vdW-DF2; 43, 42, 41 and 53% in RPBE; 4, 5, 35 and 24% in ωB97M-V.", "Energies are electronic ones, extrapolated to no smearing, with no zero-point, thermal or entropy terms and no spin–orbit coupling. They hold for this slab and coverage, and the slab's size wasn't varied for this case.", "These are differences between minima. No barrier was calculated, nor any decomposition of the ligands, and each gas is the one written molecule, though some would condense or form larger ones."], "values": [{"quantity": "energy to take up the last ligand", "definition": "[the surface with 1 PMe₃ on its Al atom] + PMe₃ → [the surface with 2 PMe₃ on its Al atom]", "eV": {"r²SCAN+rVV10": -0.14, "HSE06-D3(BJ)": -0.27, "rev-vdW-DF2": -0.05, "RPBE": 0.75, "ωB97M-V": -0.1}, "agreement": "The 4 methods with dispersion agree on the sign, and span 0.22 eV, or 157% of r²SCAN+rVV10's value. RPBE, without dispersion, has the opposite sign to r²SCAN+rVV10."}, {"quantity": "energy for the atom to leave with its ligands", "definition": "[the surface with 2 PMe₃ on its Al atom] → [the surface without its Al atom and 3 F] + AlF₃(PMe₃)₂", "eV": {"r²SCAN+rVV10": 4.19, "HSE06-D3(BJ)": 4.29, "rev-vdW-DF2": 3.62, "RPBE": 1.48, "ωB97M-V": 4.12}, "agreement": "The 4 methods with dispersion agree on the sign, and span 0.67 eV, or 16% of r²SCAN+rVV10's value. RPBE, without dispersion, has the same sign as r²SCAN+rVV10."}, {"quantity": "energy for the atom to leave as its plain halide", "definition": "[the starting surface] → [the surface without its Al atom and 3 F] + AlF₃", "eV": {"r²SCAN+rVV10": 4.46, "HSE06-D3(BJ)": 4.29, "rev-vdW-DF2": 3.89, "RPBE": 2.86, "ωB97M-V": 4.3}, "agreement": "The 4 methods with dispersion agree on the sign, and span 0.57 eV, or 13% of r²SCAN+rVV10's value. RPBE, without dispersion, has the same sign as r²SCAN+rVV10."}, {"quantity": "energy of the whole removal from this site", "definition": "[the starting surface] + 2 PMe₃ → [the surface without its Al atom and 3 F] + AlF₃(PMe₃)₂", "eV": {"r²SCAN+rVV10": 2.12, "HSE06-D3(BJ)": 1.99, "rev-vdW-DF2": 1.82, "RPBE": 1.26, "ωB97M-V": 2.18}, "agreement": "The 4 methods with dispersion agree on the sign, and span 0.36 eV, or 17% of r²SCAN+rVV10's value. RPBE, without dispersion, has the same sign as r²SCAN+rVV10."}], "notes": ["In the search for the surface with 1 PMe₃ on its Al atom, the learned potential met a form 0.35 eV below its own lowest, in which a ligand was no longer bonded to the reacting atom, and which DFT didn't calculate. That form was passed over, so the state may be metastable.", "With 1 PMe₃, 1 of the surface's own F has gone to a new site, and that state's energy includes this, on which the methods can differ much.", "In the search for the surface with 2 PMe₃ on its Al atom, the learned potential met a form 1.21 eV below its own lowest, in which a ligand was no longer bonded to the reacting atom, and which DFT didn't calculate. That form was passed over, so the state may be metastable."], "states": {"about": "All of these are r²SCAN+rVV10's, unless a key names another method. An atom's number is its place in the cell, and a bonded neighbour is any atom within about 1.3 times the sum of the covalent radii. A slab's gap and edges are those of the whole thin slab at its k-points, surface states and underside included, so they aren't the material's own. Where a molecule has no bound empty level, its LUMO is a state of its box. The dipole is the whole cell's, and is positive where its positive end is on top. Numbers differ from state to state. Positions are those of the reacting atom, its ligands and their bonded neighbours, or of the atoms around a vacancy, with the vacuum along +z.", "each": [{"state": "the starting surface", "formula": "Al₅₆O₇₀F₂₈", "other_starts_relaxed_by_dft_lie_higher_by_eV": [0.2, 0.27, 0.4, 0.97], "bonded_neighbours_Å": {"Al144": "F136 1.73, F149 1.85, F150 1.91, O127 1.89, O125 1.92, O121 1.93"}, "bonds_that_tie_it_to_the_surface_Å": {"Al144": [1.73, 1.85, 1.89, 1.91, 1.92, 1.93]}, "bader_charges_e": {"Al144": 2.62}, "gap_eV": {"r²SCAN+rVV10": 5.84, "HSE06-D3(BJ)": 6.89}, "band_edges_from_the_vacuum_eV": {"r²SCAN+rVV10": {"highest_filled": -8.89, "lowest_empty": -3.05}, "HSE06-D3(BJ)": {"highest_filled": -9.8, "lowest_empty": -2.9}}, "dipole_e_Å": 0.89, "positions_Å": "O121 10.51 3.51 14.92; O125 9.64 1.13 14.73; O127 12.09 1.51 14.76; F136 9.49 2.67 16.96; Al144 10.77 1.96 16.04; F149 10.54 0.27 16.77; F150 12.40 2.51 16.88"}, {"state": "the surface with 1 PMe₃ on its Al atom", "formula": "Al₅₆PC₃H₉O₇₀F₂₈", "other_starts_relaxed_by_dft_lie_higher_by_eV": [0.32, 1.35, 1.37, 1.37, 1.45, 1.96], "bonded_neighbours_Å": {"Al144": "F153 1.79, F152 1.94, O127 1.86, O121 1.94, O125 2.00, P155 2.48"}, "bonds_that_tie_it_to_the_surface_Å": {"Al144": [1.79, 1.86, 1.94, 1.94, 2.0]}, "ligands'_bonds_to_metal_atoms_Å": ["PMe₃: P155–Al144 2.48"], "rise_from_its_starting_place_Å": 0.08, "bader_charges_e": {"Al144": 2.56, "P155": 1.48, "sum over the ligands": 0.14}, "gap_eV": {"r²SCAN+rVV10": 6.25, "HSE06-D3(BJ)": 7.0}, "dipole_e_Å": 1.72}, {"state": "the surface with 2 PMe₃ on its Al atom", "formula": "Al₅₆P₂C₆H₁₈O₇₀F₂₈", "other_starts_relaxed_by_dft_lie_higher_by_eV": [0.26, 0.31, 0.35, 2.47, 2.47, 2.48, 2.69], "bonded_neighbours_Å": {"Al144": "F136 1.72, F152 1.87, O125 1.86, P155 2.44, P168 2.46"}, "bonds_that_tie_it_to_the_surface_Å": {"Al144": [1.72, 1.86, 1.87]}, "ligands'_bonds_to_metal_atoms_Å": ["PMe₃: P155–Al144 2.44", "PMe₃: P168–Al144 2.46"], "rise_from_its_starting_place_Å": 0.96, "bader_charges_e": {"Al144": 2.49, "P155": 1.51, "P168": 1.54, "sum over the ligands": 0.27}, "gap_eV": {"r²SCAN+rVV10": 5.27, "HSE06-D3(BJ)": 6.41}, "band_edges_from_the_vacuum_eV": {"r²SCAN+rVV10": {"highest_filled": -6.27, "lowest_empty": -1.0}, "HSE06-D3(BJ)": {"highest_filled": -7.14, "lowest_empty": -0.73}}, "dipole_e_Å": 2.91, "positions_Å": "O125 9.44 1.01 15.15; F136 9.47 2.90 17.02; Al144 9.33 1.19 16.99; F152 9.59 -0.66 16.96; P155 7.10 1.19 17.98; C156 5.91 -0.09 17.50; C157 6.28 2.78 17.76; C158 7.24 1.00 19.78; H159 5.54 0.13 16.50; H160 5.08 -0.08 18.20; H161 6.37 -1.08 17.50; H162 5.37 2.81 18.36; H163 6.03 2.90 16.71; H164 6.94 3.60 18.05; H165 7.91 1.76 20.19; H166 6.25 1.14 20.22; H167 7.61 0.01 20.04; P168 11.07 0.95 18.72; C169 10.52 -0.08 20.12; C170 12.48 -0.02 18.11; C171 11.65 2.48 19.48; H172 10.04 -0.99 19.75; H173 9.82 0.46 20.76; H174 11.39 -0.36 20.71; H175 13.30 0.01 18.83; H176 12.84 0.34 17.16; H177 12.16 -1.06 17.99; H178 12.40 2.26 20.25; H179 10.80 3.00 19.93; H180 12.10 3.12 18.72"}, {"state": "PMe₃", "formula": "PC₃H₉", "bader_charges_e": {"P1": 1.6}}, {"state": "the surface without its Al atom and 3 F", "formula": "Al₅₅O₇₀F₂₅", "other_starts_relaxed_by_dft_lie_higher_by_eV": [0.55, 0.56, 0.66, 0.76, 0.76, 0.93], "bonded_neighbours_Å": {"O125": "Al143 1.69, Al119 1.81, Al106 1.92", "O127": "Al144 1.74, Al113 1.78, Al106 1.87", "O121": "Al141 1.74, Al117 1.78, Al106 1.86", "Al141": "F147 1.64, F134 1.88, O133 1.74, O121 1.74", "Al143": "O125 1.69, O120 1.70, O129 1.71", "F148": "Al144 1.64", "Al119": "O133 1.77, O125 1.81, O88 1.90, O101 1.94, O98 2.00, F136 1.81", "F136": "Al119 1.81, Al110 1.83"}, "gap_eV": {"r²SCAN+rVV10": 5.66, "HSE06-D3(BJ)": 6.65}, "dipole_e_Å": 0.97, "positions_Å": "Al119 8.04 1.61 13.92; O121 10.47 3.60 14.77; O125 9.54 1.13 14.81; O127 12.18 1.55 14.78; F136 6.96 0.37 14.67; Al141 8.96 3.99 15.53; Al143 9.84 -0.53 15.00; F148 13.44 2.67 17.14"}, {"state": "AlF₃(PMe₃)₂", "formula": "AlP₂C₆H₁₈F₃", "bonded_neighbours_Å": {"Al1": "F4 1.70, F2 1.70, F3 1.70, P18 2.50, P5 2.50"}, "bader_charges_e": {"Al1": 2.56, "F2": -0.9, "F3": -0.9, "F4": -0.9, "P5": 1.63, "P18": 1.63}, "homo_lumo_gap_eV": {"r²SCAN+rVV10": 5.67, "HSE06-D3(BJ)": 6.0}, "positions_Å": "Al1 9.02 11.01 8.83; F2 8.91 10.65 7.18; F3 7.63 11.41 9.71; F4 10.53 10.97 9.60; P5 9.35 13.42 8.27; C6 9.51 14.52 9.71; C7 10.83 13.79 7.28; C8 7.99 14.16 7.31; H9 10.37 14.20 10.31; H10 8.62 14.43 10.33; H11 9.64 15.57 9.42; H12 10.92 14.85 7.06; H13 11.71 13.45 7.82; H14 10.78 13.23 6.34; H15 7.88 13.60 6.38; H16 8.17 15.21 7.09; H17 7.07 14.06 7.88; P18 8.68 8.60 9.38; C19 8.72 8.22 11.16; C20 7.09 7.91 8.82; C21 9.92 7.48 8.67; H22 7.94 8.79 11.66; H23 8.57 7.16 11.36; H24 9.68 8.53 11.57; H25 7.02 8.02 7.74; H26 6.28 8.49 9.27; H27 6.99 6.86 9.09; H28 9.73 6.43 8.94; H29 9.91 7.58 7.59; H30 10.91 7.77 9.03"}, {"state": "AlF₃", "formula": "AlF₃", "bonded_neighbours_Å": {"Al1": "F4 1.63, F3 1.63, F2 1.63"}, "bader_charges_e": {"Al1": 2.6, "F4": -0.87}}]}, "run_times": ["r²SCAN+rVV10 relaxation in our DFT code, with the learned potential PET-MAD choosing the steps, 36 runs (150 to 180 atoms): 63 to 509 s each on 16 vCPUs (AMD EPYC, AMD EPYC 9755, Intel Xeon, Intel Xeon 6975P-C).", "r²SCAN+rVV10 single point in our DFT code, with a search for lower electronic states, 35 runs (150 to 180 atoms): 54 to 260 s each on 16 vCPUs (AMD EPYC, AMD EPYC 9755, Intel Xeon, Intel Xeon 6975P-C).", "search for low forms with the learned potential PET-MAD and D3(BJ), 12 runs (150 to 180 atoms): 1,345 to 7,473 s each on 16 vCPUs (AMD EPYC, Intel Xeon).", "search for low forms with the learned potential PET-MAD and D3(BJ), 2 runs (154 atoms): 2,964 to 3,187 s each on 32 vCPUs (AMD EPYC, Intel Xeon).", "rev-vdW-DF2 single point in our DFT code, with a search for lower electronic states, 5 runs (150 to 180 atoms): 61 to 110 s each on 16 vCPUs (AMD EPYC, AMD EPYC 9755, Intel Xeon).", "RPBE single point in our DFT code, with a search for lower electronic states, 5 runs (150 to 180 atoms): 61 to 124 s each on 16 vCPUs (AMD EPYC, AMD EPYC 9755, Intel Xeon).", "HSE06-D3(BJ) single point in our DFT code, with a search for lower electronic states, 3 runs (150 to 154 atoms): 13 to 21 s each on one H100.", "ωB97M-V single point in our DFT code, with a search for lower electronic states, 3 runs (150 to 154 atoms): 32 to 36 s each on one H100.", "HSE06-D3(BJ) single point in our DFT code, with a search for lower electronic states, 2 runs (167 to 180 atoms): 305 to 481 s each on 16 vCPUs (AMD EPYC, Intel Xeon).", "ωB97M-V single point in our DFT code, with a search for lower electronic states, 2 runs (167 to 180 atoms): 886 to 999 s each on 16 vCPUs (AMD EPYC).", "search for a molecule's low forms with the learned potential OrbMol-v2, 3 runs (4 to 30 atoms): 17 to 91 s each on 8 vCPUs (AMD EPYC).", "r²SCAN+rVV10 relaxation of a molecule in our DFT code, with the learned potential OrbMol-v2 choosing the steps, 3 runs (4 to 30 atoms): 13 to 74 s each on 16 vCPUs (AMD EPYC).", "r²SCAN+rVV10 single point of a molecule in our DFT code, with a search for lower electronic states, 2 runs (4 to 13 atoms): 29 to 38 s each on 8 vCPUs (AMD EPYC).", "rev-vdW-DF2 single point of a molecule in our DFT code, with a search for lower electronic states, 2 runs (4 to 13 atoms): 18 to 22 s each on 8 vCPUs (AMD EPYC).", "RPBE single point of a molecule in our DFT code, with a search for lower electronic states, 2 runs (4 to 13 atoms): 10 to 13 s each on 8 vCPUs (AMD EPYC).", "HSE06-D3(BJ) single point of a molecule in our DFT code, with a search for lower electronic states, 2 runs (4 to 13 atoms): 20 to 32 s each on 8 vCPUs (AMD EPYC).", "ωB97M-V single point of a molecule in our DFT code, with a search for lower electronic states, 2 runs (4 to 13 atoms): 63 to 83 s each on 8 vCPUs (AMD EPYC).", "r²SCAN+rVV10 single point of a molecule in our DFT code, with a search for lower electronic states (30 atoms): 71 s on 16 vCPUs (AMD EPYC).", "rev-vdW-DF2 single point of a molecule in our DFT code, with a search for lower electronic states (30 atoms): 56 s on 16 vCPUs (AMD EPYC).", "RPBE single point of a molecule in our DFT code, with a search for lower electronic states (30 atoms): 19 s on 16 vCPUs (AMD EPYC).", "HSE06-D3(BJ) single point of a molecule in our DFT code, with a search for lower electronic states (30 atoms): 12 s on one H200.", "ωB97M-V single point of a molecule in our DFT code, with a search for lower electronic states (30 atoms): 34 s on one H200."]}